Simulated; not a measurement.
{"formula": "K2Cu3(SeO3)4", "space_group": "P-1", "property": "electronic permittivity and Born charges", "method": {"name": "HSE06 perturbation theory, with the ions held, on the structure from r²SCAN, in its magnetic order", "program": "dft", "known_error": "In our tests of HSE06 on 15 magnetic insulators, beside four in which it gave no value or didn't finish, the electronic permittivity was typically 6% from the measured one, and no crystal's mean error was much over 10%, except in two compounds of Eu, whose values were 20 and 51% too high."}, "notes": ["The indices and the reflectance, at normal incidence, hold well below the gap and above the vibrations, and the polarisability is by Clausius and Mossotti's relation. A single permittivity is a mean over directions, and the single index and the reflectance follow from the mean electronic permittivity. The principal indices are listed lowest first, and the birefringence is their spread.", "Tensors have x along a and y in the plane of a and b, and a Born tensor is that of the atom at its site's listed position, with a row for each direction of the field. An element's sites are numbered in the structure's order.", "The structure's stability wasn't tested in HSE06.", "The remaining notes are on the crystal's structure and ground state.", "r²SCAN can choose the wrong magnetic order, or give one to a crystal that really has none."], "caution": "Some of these results are doubtful; see the notes after them.", "values": {"electronic_permittivity": 3.21, "refractive_index": 1.79, "principal_refractive_indices": [1.693, 1.826, 1.851], "birefringence": 0.158, "reflectance_below_the_gap": 0.08, "electronic_polarisability_Å3_per_formula_unit": 31.3, "electronic_permittivity_tensor": [[3.41, 0.07, 0], [0.07, 2.89, -0.09], [0, -0.09, 3.32]], "born_charges_e": [{"site": "K", "mean": 1.29, "tensor": [[1.26, 0.02, 0.01], [-0.01, 1.41, -0.02], [0.01, 0.09, 1.2]]}, {"site": "Cu1", "mean": 2.07, "tensor": [[2.61, 0.28, -0.01], [0.22, 1.57, 0.29], [-0.02, -0.34, 2.01]]}, {"site": "Cu2", "mean": 1.97, "tensor": [[2.23, -0.05, 0.06], [0, 1.46, -0.19], [0.01, -0.03, 2.23]]}, {"site": "Se1", "mean": 2.67, "tensor": [[3.34, -0.02, -0.05], [-0.01, 2.24, 0.44], [-0.06, 0.45, 2.42]]}, {"site": "Se2", "mean": 2.35, "tensor": [[2.38, 0.11, -0.02], [0.14, 1.91, -0.81], [0.16, -0.74, 2.77]]}, {"site": "O1", "mean": -1.68, "tensor": [[-2.5, 0.96, -0.74], [0.48, -1.28, 0.26], [-0.29, 0.07, -1.25]]}, {"site": "O2", "mean": -1.61, "tensor": [[-1.26, 0.01, 0.07], [-0.01, -1.23, -0.81], [0.01, -0.32, -2.33]]}, {"site": "O3", "mean": -1.45, "tensor": [[-1.85, -0.26, 0.47], [-0.47, -0.96, 0.22], [0.19, -0.1, -1.55]]}, {"site": "O4", "mean": -1.43, "tensor": [[-1.63, 0.04, -0.49], [0.19, -0.94, 0.18], [-0.2, -0.12, -1.72]]}, {"site": "O5", "mean": -1.49, "tensor": [[-0.84, -0.01, 0], [0.06, -2.15, 0.35], [-0.08, 0.85, -1.48]]}, {"site": "O6", "mean": -1.66, "tensor": [[-2.45, -0.95, 0.71], [-0.49, -1.25, 0.24], [0.25, 0.02, -1.29]]}]}, "structure": {"cell": {"a": 5.435, "b": 7.232, "c": 8.376, "alpha": 96.68, "beta": 108.44, "gamma": 92.81}, "sites": [["K", "2i", 0.1483, 0.5804, 0.2894], ["Cu", "1a", 0, 0, 0], ["Cu", "2i", 0.3971, 0.7424, 0.776], ["Se", "2i", 0.1983, 0.1352, 0.4186], ["Se", "2i", 0.427, 0.1885, 0.8728], ["O", "2i", 0.0508, 0.7245, 0.6101], ["O", "2i", 0.1148, 0.9707, 0.2421], ["O", "2i", 0.2714, 0.2128, 0.0308], ["O", "2i", 0.272, 0.7606, 0.9705], ["O", "2i", 0.3751, 0.3769, 0.7773], ["O", "2i", 0.4426, 0.2785, 0.3986]], "relaxed_in": "r²SCAN", "starting_structure": "a calculated one from the Materials Project"}, "ground_state": {"method": "r²SCAN", "program": "dft", "energy_above_hull_meV_per_atom": 0, "magnetic_order": "antiferromagnetic"}, "notes_on_the_results": {"notes": ["Where the gap without exact exchange is narrow or closed, as it is here, HSE06's electronic permittivity can be far off.", "The remaining notes are on the crystal's structure and ground state.", "Without a U, the gap in r²SCAN of a compound with moments on an open d shell can be several times too narrow."]}, "run_times": {"this_property": ["HSE06 single point (42 atoms, 18 k-points, spin-polarised): 2.6 min on 16 vCPUs (Intel Xeon).", "HSE06 DFPT permittivity and Born charges with their ground state (42 atoms, 18 k-points, further k-points of its own for the field's response, spin-polarised): 37 min on 32 vCPUs (Intel Xeon).", "Together these used 21 vCPU-hours."]}}